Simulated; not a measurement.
{"formula": "Y2ScVO6", "space_group": "R3", "property": "spontaneous polarisation and its reversal", "method": {"name": "r²SCAN+U (U = 1 eV on V), by the Berry phase along a path from a relaxed non-polar structure, at 0 K", "program": "The DFT code, with our own scripts for that structure, the path, the branch and the barrier", "known_error": "In our tests on 22 ferroelectric phases, the polarisation at 0 K was typically 28% from the one measured at finite temperature and usually too high, by half or more in all five with barriers under 5 meV per atom. At worst it was 6.6 times the measured one in SrBi₂Ta₂O₉ and 3.5 times in Sn₂P₂S₆, or 1.9 and 2.3 times other published values, which we took up only after seeing those misses. No measurement tests the barrier or the field."}, "notes": ["The polarisation is the change from the reference, a non-polar structure halfway to the reversed crystal, on the one branch that the Berry phase follows over 10 points of a path from there to the crystal, which are interpolated and not relaxed. It is the charge that this route carries, and one that moves other atoms, or turns whole molecules, can give another size or the opposite sign.", "The shifts of the crystal's sites run from the reference to the crystal, and are measured from the mean of the O atoms.", "References were sought only in the cell of the crystal's magnetic order. An antipolar order that needs a larger cell wasn't tried, and could lie far lower, even below the crystal.", "The remaining notes are on the crystal's structure and ground state.", "In our tests on oxides, the gap in r²SCAN with a U missed measured ones by 0.5 eV on average, and was about as often too wide as too narrow.", "r²SCAN+U can choose the wrong magnetic order, or give one to a crystal that really has none."], "caution": "Some of these results are doubtful; see the notes after them.", "structure": {"cell": {"a": 5.496, "c": 14.077}, "sites": [["Y", "3a", 0, 0, 0], ["Y", "3a", 0, 0, 0.4969], ["Sc", "3a", 0, 0, 0.2209], ["V", "3a", 0, 0, 0.7179], ["O", "9b", 0.0639, 0.3464, 0.7876], ["O", "9b", 0.0702, 0.7121, 0.2898]], "relaxed_in": "r²SCAN+U (U = 1 eV on V)", "starting_structure": "a calculated one from the Alexandria database"}, "values": {"spontaneous_polarisation_μC_per_cm2": 67.2, "switching_barrier_upper_bound_meV_per_atom": 40.3, "polar_well_depth_upper_bound_meV_per_atom": null, "ideal_switching_field_upper_bound_MV_per_cm": null, "its_components_along_the_axes_μC_per_cm2": {"c": 67.2}, "quanta_between_branches_μC_per_cm2": {"c": 184}, "shifts_along_the_polarisation_Å": {"Y1": 0.65, "Y2": 0.57, "Sc": 0.22, "V": 0.18, "O1": 0.0, "O2": 0.0}, "reference_band_gap_eV": 1.48, "reference_energy_above_the_crystal_meV_per_atom": null, "reference_structure": {"space_group": "P-1", "cell": {"a": 5.463, "b": 5.476, "c": 5.535, "alpha": 91.46, "beta": 119.2, "gamma": 118.69}, "sites": [["Y", "2i", 0.4976, 0.718, 0.2515], ["Sc", "1a", 0, 0, 0], ["V", "1g", 0, 0.5, 0.5], ["O", "2i", 0.1427, 0.325, 0.8237], ["O", "2i", 0.145, 0.3261, 0.329], ["O", "2i", 0.4852, 0.8682, 0.7408]]}}, "ground_state": {"method": "r²SCAN+U", "program": "dft", "energy_above_hull_meV_per_atom": 59, "magnetic_order": "antiferromagnetic", "kind_of_order_is_decided_in_this_method": false}, "notes_on_the_results": {"notes": ["Those differ slightly, which adds to the error of any difference between the runs, and can by itself fail a check.", "Relaxed with its symmetry held, the reference came out 20.2 meV per atom above the crystal. It is given with its own axes, origin and order of sites.", "The path has a hump, 49% of the way from the crystal to the reference. It may be far smaller or absent on a better path, and another route could be easier. Without the hump, the barrier would be the reference's own height.", "The ideal field, which is too unsure to be given as a value, came out as at most 29.3 MV/cm, from the path's steepest slope of the energy against the polarisation, with the whole crystal turning over at once. Real crystals switch at far lower fields, by moving the walls between domains, if they don't break down first.", "The path has a gap at every point that was calculated.", "With a U this crystal's electrons have several states, which weren't searched again in the reference. That could therefore lie lower, so its energy, the well's depth and the field aren't given as values. Where a reference slides back into the crystal, it is relaxed again from a symmetric filling of the orbitals, which can leave it tens of meV per atom too high.", "The remaining notes are on the crystal's structure and ground state.", "The magnetic order is undecided, since the lowest states are too close to rank with confidence.", "The gap depends on the order: in r²SCAN+U and on the same k-points, another state, with a net moment of 2.0 μB per formula unit, has a gap that is 0.07 eV narrower."]}, "run_times": {"this_property": ["r²SCAN+U relaxation (20 atoms, 48 k-points, spin-polarised, 16 steps): 87 s on 16 vCPUs (Intel Xeon).", "r²SCAN+U single point (20 atoms, 168 k-points, spin-polarised): 36 s on 16 vCPUs (Intel Xeon).", "r²SCAN+U single point with band energies, 2 runs (20 atoms, 168 k-points, spin-polarised): 44 s (bands at 16 k-points) and 64 s (bands at 134 k-points) on 16 vCPUs (Intel Xeon).", "r²SCAN+U single point with Berry-phase polarisation, 10 runs (20 atoms, 75 k-points, spin-polarised): 87 s to 10 min each on 16 vCPUs, summing to 28 min.", "r²SCAN+U single point with Berry-phase polarisation, with its SCF unconverged (20 atoms, 75 k-points, spin-polarised): 3.7 min on 16 vCPUs (Intel Xeon).", "r²SCAN+U single point with Berry-phase polarisation, 2 runs (20 atoms, 75 k-points, spin-polarised): 20 to 32 s each on 16 vCPUs.", "Together these used 9.7 vCPU-hours."]}}